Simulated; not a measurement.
{"material": "amorphous Si₅₆B₃₂Mg₁₂ oxide", "family": "silicate glasses and oxynitrides", "design": {"base": "Si", "second": "Mg", "second_percent": 12, "third": "B", "third_percent": 32, "fourth": null, "fourth_percent": 0, "nitrogen": 0}, "nominal_atomic_percent": {"B": 11.76, "Mg": 4.41, "O": 63.24, "Si": 20.59}, "method": "One cell of this glass, which learned potentials quenched from the melt and DFT then relaxed. One cell's values scatter about the glass's. Springs kept the hot anions from pairing. So fast a quench leaves more disorder than a real glass has, and the composition may really crystallise or unmix. VASP then calculated the cells in r²SCAN+rVV10 at one k-point, without spin. A cell counts as relaxed if no force is over 0.15 eV/Å. A learned potential proposes how the ions follow a strain or a field, and directions in which it slides are pinned. That can leave one cell's modulus a fifth too high. The moduli are Voigt's averages, an upper bound. Neighbours are counted within 1.32 times the cation's usual distance to its three nearest anions, and their means are over the cations. The mean bond length averages each kind of bond's median. The formation energy is from the elements' crystals and molecules, whose runs had their own cutoff and k-meshes, with no correction. The electrons' responses are plain r²SCAN's. The spectrum is of independent electrons on a finer mesh, with the empty bands raised by HSE06's shift. Tauc's line is fitted where α is 30,000 to 200,000 per cm, and no gap is given where it ends well below the cells' lowest transitions. The index is at 633 nm, from ε∞ in a finite field, with that spectrum's dispersion.", "check_against_measurements": {"summary": "Against measurements on dense films and bulk glasses of oxides and oxynitrides, this method's mean error, and its root-mean-square error in a change, were: density 1% low and 5% (45 cases); Young's modulus 18% low and 21% (29 cases); index 1% high and 3% (34 cases); dielectric constant κ 3% low and 37% (76 cases); Tauc gap 13% low and 23% (31 cases, and 1 with no value). Over amorphous materials of all sorts, they were 1% high and 2% for 50 bond lengths, and 1% high and 13% for 53 coordination numbers. No formation energy or thermal conductivity was compared.", "properties": {"density": {"bar": "met", "least_change_taken_as_resolved": "12%"}, "Young's modulus": {"bar": "missed, with an error in a change of 21% (23% among films), against a bar of 11% and 64% for predicting no change", "least_change_taken_as_resolved": "26%"}, "refractive index": {"bar": "missed, with an error in a change of 4.1% among films, against a bar of 3.5% and 19% for predicting no change", "least_change_taken_as_resolved": "7%"}, "dielectric constant κ": {"bar": "missed, with an error in a change of 37% (45% among films), against a bar of 15% and 90% for predicting no change", "least_change_taken_as_resolved": "57%"}, "Tauc gap": {"bar": "missed, with an error in a change of 23%, against a bar of 9% and 39% for predicting no change", "least_change_taken_as_resolved": "26%"}, "mean bond length": {"bar": "missed, with an error in a change of 2.7% among films, against a bar of 2% and 22% for predicting no change", "least_change_taken_as_resolved": "4%"}, "mean coordination number": {"bar": "missed, with an error in a change of 13% (15% among films), against a bar of 10% and 69% for predicting no change", "least_change_taken_as_resolved": "17%"}}}, "atoms_in_the_cell": {"B": 12, "Mg": 4, "O": 64, "Si": 21}, "density_g_per_cm3": 2.31, "youngs_modulus_gpa": 54.135, "mean_coordination": 3.784, "mean_bond_length_angstrom": 1.606, "formation_energy_ev_per_atom": -2.83, "static_dielectric_constant": 4.658, "refractive_index": 1.509, "tauc_gap_ev": 7.249, "bulk_modulus_gpa": 30.135, "shear_modulus_gpa": 22.545, "electronic_dielectric_constant": 2.25, "hse06_gap_between_levels_at_gamma_ev": 5.259, "failures": [], "structure_from_the_learned_potential": {"cubic_cell_side_angstrom": 10.961, "positions_angstrom": {"B": [[4.465, 4.962, 9.085], [6.711, 0.396, 6.257], [0.254, 9.861, 7.132], [9.564, 6.85, 1.86], [7.252, 0.074, 8.578], [2.607, 8.646, 7.068], [4.594, 1.18, 5.216], [6.202, 3.833, 2.584], [10.416, 2.064, 9.358], [7.128, 7.495, 5.733], [6.882, 4.701, 8.542], [4.083, 2.357, 9.486]], "Mg": [[3.186, 0.137, 7.5], [0.374, 8.47, 3.152], [3.6, 7.307, 2.861], [5.18, 7.338, 8.069]], "O": [[2.142, 5.505, 0.468], [4.262, 9.187, 3.705], [3.721, 9.786, 10.736], [6.187, 5.047, 3.184], [8.079, 5.322, 8.396], [1.164, 4.307, 2.471], [8.145, 10.04, 8.476], [10.179, 10.017, 6.189], [1.299, 10.441, 10.429], [3.477, 4.722, 6.501], [0.54, 2.211, 8.556], [8.328, 6.249, 2.238], [10.564, 7.633, 4.684], [8.907, 7.721, 9.219], [2.866, 2.31, 1.838], [9.662, 9.848, 10.699], [3.478, 0.641, 4.63], [5.662, 5.371, 8.405], [6.333, 0.247, 7.56], [3.345, 7.376, 7.073], [5.147, 3.496, 1.798], [9.674, 2.259, 2.141], [6.782, 3.404, 8.886], [1.939, 2.5, 6.411], [2.868, 3.546, 4.206], [7.588, 6.591, 4.841], [6.734, 10.101, 3.295], [9.763, 0.363, 3.96], [7.989, 0.526, 5.872], [3.25, 9.593, 6.128], [10.469, 1.385, 10.534], [3.782, 6.103, 9.446], [1.352, 6.091, 6.015], [6.033, 7.55, 2.998], [6.02, 9.556, 0.918], [9.997, 6.725, 7.095], [7.327, 7.372, 7.095], [1.182, 0.098, 7.12], [7.907, 2.973, 0.256], [7.261, 0.948, 9.622], [4.542, 2.405, 5.804], [10.31, 1.698, 6.188], [10.482, 5.915, 1.34], [3.71, 1.575, 8.513], [1.126, 8.557, 6.755], [5.701, 0.412, 5.33], [10.736, 9.553, 8.428], [5.626, 8.298, 9.593], [3.687, 6.556, 4.589], [1.695, 7.033, 2.467], [2.794, 9.357, 8.366], [6.314, 8.556, 5.409], [1.711, 9.69, 3.843], [9.827, 8.119, 2.006], [4.061, 3.759, 9.38], [5.11, 0.848, 2.042], [7.258, 2.989, 2.788], [1.967, 7.84, 10.278], [9.238, 2.6, 8.943], [4.47, 1.895, 10.727], [0.912, 1.893, 3.473], [0.067, 0.02, 1.726], [4.153, 7.431, 0.746], [7.681, 0.686, 1.472]], "Si": [[4.98, 8.771, 10.937], [10.855, 10.868, 0.13], [2.968, 6.183, 5.923], [9.559, 0.39, 5.552], [9.368, 9.279, 9.223], [3.057, 10.008, 4.531], [1.073, 5.74, 1.729], [8.64, 6.778, 7.939], [2.373, 9.371, 9.951], [10.611, 1.134, 2.833], [4.386, 2.128, 1.342], [1.96, 3.023, 2.98], [5.861, 8.904, 3.884], [7.814, 2.46, 9.698], [6.377, 10.806, 1.879], [7.133, 6.349, 3.272], [0.199, 7.231, 6.046], [0.718, 1.679, 7.04], [3.176, 3.311, 5.764], [8.147, 2.227, 1.672], [2.982, 6.674, 10.749]]}}, "structure_relaxed_by_dft": {"cubic_cell_side_angstrom": 10.978, "positions_angstrom": {"B": [[4.464, 4.971, 9.096], [6.726, 0.381, 6.26], [0.265, 9.868, 7.144], [9.589, 6.881, 1.861], [7.261, 0.065, 8.592], [2.616, 8.662, 7.079], [4.602, 1.182, 5.218], [6.213, 3.837, 2.592], [10.425, 2.06, 9.364], [7.144, 7.517, 5.737], [6.891, 4.72, 8.564], [4.082, 2.361, 9.501]], "Mg": [[3.2, 0.131, 7.514], [0.375, 8.479, 3.173], [3.61, 7.329, 2.87], [5.178, 7.349, 8.088]], "O": [[2.151, 5.527, 0.476], [4.262, 9.201, 3.709], [3.72, 9.802, 10.758], [6.216, 5.057, 3.183], [8.086, 5.347, 8.423], [1.172, 4.311, 2.471], [8.175, 10.065, 8.5], [10.2, 10.024, 6.205], [1.3, 10.463, 10.442], [3.483, 4.734, 6.51], [0.528, 2.196, 8.553], [8.341, 6.288, 2.23], [10.578, 7.637, 4.696], [8.927, 7.738, 9.242], [2.869, 2.303, 1.856], [9.688, 9.866, 10.72], [3.485, 0.637, 4.633], [5.666, 5.391, 8.42], [6.346, 0.214, 7.563], [3.358, 7.39, 7.085], [5.147, 3.498, 1.817], [9.686, 2.25, 2.159], [6.789, 3.426, 8.921], [1.946, 2.505, 6.424], [2.863, 3.551, 4.218], [7.6, 6.615, 4.838], [6.736, 10.116, 3.298], [9.792, 0.343, 3.969], [8.008, 0.51, 5.875], [3.256, 9.61, 6.135], [10.484, 1.386, 10.545], [3.785, 6.116, 9.467], [1.361, 6.105, 6.028], [6.032, 7.563, 3.0], [6.026, 9.576, 0.914], [10.022, 6.741, 7.119], [7.355, 7.391, 7.099], [1.197, 0.091, 7.126], [7.921, 2.968, 0.262], [7.252, 0.955, 9.628], [4.544, 2.41, 5.808], [10.334, 1.684, 6.189], [10.507, 5.932, 1.347], [3.713, 1.565, 8.533], [1.132, 8.567, 6.768], [5.716, 0.425, 5.332], [10.763, 9.567, 8.444], [5.625, 8.331, 9.595], [3.696, 6.581, 4.601], [1.703, 7.043, 2.486], [2.799, 9.375, 8.378], [6.318, 8.574, 5.416], [1.706, 9.709, 3.851], [9.865, 8.149, 2.009], [4.061, 3.764, 9.374], [5.121, 0.849, 2.045], [7.267, 2.984, 2.791], [1.97, 7.859, 10.291], [9.237, 2.588, 8.953], [4.479, 1.919, 10.75], [0.909, 1.897, 3.489], [0.079, 0.034, 1.724], [4.16, 7.454, 0.745], [7.696, 0.68, 1.472]], "Si": [[4.985, 8.793, 10.951], [10.876, 10.894, 0.13], [2.978, 6.197, 5.935], [9.575, 0.375, 5.561], [9.395, 9.295, 9.244], [3.058, 10.023, 4.537], [1.082, 5.75, 1.738], [8.661, 6.796, 7.958], [2.374, 9.394, 9.963], [10.632, 1.127, 2.845], [4.389, 2.129, 1.35], [1.959, 3.024, 2.99], [5.862, 8.919, 3.889], [7.815, 2.462, 9.718], [6.388, 10.821, 1.879], [7.147, 6.368, 3.268], [0.202, 7.24, 6.061], [0.727, 1.673, 7.042], [3.181, 3.319, 5.775], [8.16, 2.221, 1.68], [2.986, 6.695, 10.767]]}}, "run_times": ["melt and quench on the learned potential PET-MAD-S 1.6 (with VASP's single points, to correct its pressure), 6 runs (101 to 103 atoms): 3,037 to 4,124 s each on 4 vCPUs (Intel Xeon).", "r²SCAN+rVV10 relaxation in VASP, 6 runs (101 to 103 atoms): 296 to 671 s each on 16 vCPUs (AMD EPYC, Intel Xeon).", "r²SCAN response to a field in VASP, 4 runs (101 to 103 atoms): 1,141 to 1,776 s each on 16 vCPUs (AMD EPYC).", "r²SCAN response to a field in VASP (again, by damped steps, as the Born charges had missed their sum rule), 3 runs (101 to 103 atoms): 1,256 to 2,176 s each on 16 vCPUs (AMD EPYC).", "r²SCAN+rVV10 force constants in VASP, 4 runs (101 to 103 atoms): 475 to 853 s each on 16 vCPUs (AMD EPYC, Intel Xeon).", "r²SCAN+rVV10 elastic constants in VASP, 5 runs (101 to 103 atoms): 903 to 2,032 s each on 16 vCPUs (AMD EPYC, Intel Xeon).", "HSE06 levels in VASP, 4 runs (101 to 103 atoms): 154 to 197 s each on 16 vCPUs (AMD EPYC, Intel Xeon).", "r²SCAN optical spectrum in VASP, 4 runs (101 to 103 atoms): 419 to 881 s each on 16 vCPUs (AMD EPYC, Intel Xeon).", "r²SCAN+rVV10 elastic constants in VASP, with no result: 855 s on 16 vCPUs (Intel Xeon)."]}